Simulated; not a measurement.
{"formula": "Hf5ZrAl3", "space_group": "P6_3/mcm", "property": "plasma frequency and Fermi velocity", "method": {"name": "r²SCAN", "program": "The DFT code and BoltzTraP2 26.3.1", "known_error": "In our tests on 28 metals, its plasma frequencies missed the measured ones by 13% in the median and were mostly too high, most of all in the magnets Fe and FeSn, at 1.7 and 2.6 times the measured."}, "notes": ["BoltzTraP2 interpolated the bands from 360 irreducible k-points. The sums over the Fermi surface are at 300 K, without spin–orbit coupling. The plasma frequency is Drude's, unscreened. All electrons are taken to have one mean free path λ, which isn't calculated. Correlations that make electrons heavier are left out."], "values": {"plasma_frequency_eV": 3.6, "rms_fermi_velocity_1e5_m_per_s": 3.57, "resistivity_times_mean_free_path_1e-16_ohm_m2": 14.0, "lowest_plasma_frequency_eV": 3.13, "highest_plasma_frequency_eV": 4.4, "resistivity_times_mean_free_path_along_best_axis_1e-16_ohm_m2": 10.1, "resistivity_times_mean_free_path_along_worst_axis_1e-16_ohm_m2": 17.5}, "structure": {"cell": {"a": 8.366, "c": 5.898}, "sites": [["Hf", "4d", "1/3", "2/3", 0], ["Hf", "6g", 0.333, 0, 0.25], ["Zr", "2b", 0, 0, 0], ["Al", "6g", 0.665, 0, 0.25]], "relaxed_in": "r²SCAN", "starting_structure": "a calculated one from the Alexandria database"}, "ground_state": {"method": "r²SCAN", "program": "dft", "energy_above_hull_meV_per_atom": 44, "magnetic_order": "none"}, "notes_on_the_results": {"notes": ["The plasma frequency is 3.13 eV in the ab plane and 4.40 along c, with a root mean square of 3.60. On their own k-mesh, these sums have 0.78 states per eV and atom at the Fermi level.", "The resistivity times λ is 17.5 × 10⁻¹⁶ Ω m² in the ab plane and 10.1 along c, with a harmonic mean of 14.0."]}, "run_times": {"this_property": ["r²SCAN single point with band energies, 7 runs (18 atoms, 175 k-points): from 10 s (bands at 35 k-points) to 58 s (bands at 320 k-points) on 16 vCPUs, summing to 3.8 min.", "BoltzTraP2, band interpolation and Boltzmann transport, 4 runs (18 atoms): from 3 s (11 bands, 35 irreducible k-points) to 4 s (12 bands, 360 irreducible k-points) on 4 vCPUs (AMD EPYC), summing to 13 s.", "Together these used 62 vCPU-minutes."]}}